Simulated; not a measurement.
{"formula": "MgRh6Bi4", "space_group": "P-6m2", "property": "relaxed structure and formation energy", "method": {"name": "r²SCAN", "program": "dft", "known_error": "On compounds other than oxides and halides in our tests, it missed measured formation enthalpies by 0.06 eV per atom and volumes by 1.6% on average. Its competing phases and elements may have used any of our builds. Put on one zero, their energies agreed within 0.13 meV per atom in nine of ten, but about one magnetic run in fifty ended in another state."}, "notes": ["A learned potential took the relaxation's first steps, and DFT finished it. No distortion of lower symmetry was looked for, except any that an order of spins or orbitals brings, so the crystal may be unstable against one.", "The values with spin–orbit coupling rest on a further run, with no atom moved. All the others leave it out. In our tests on four compounds of Pb, formation energies lay 0.12 eV per atom below measured enthalpies on average without the coupling, and 0.03 below with it.", "The hull is built from a list of measured and predicted phases of these elements, in the same method. Most of those were relaxed by a learned potential and then loosely by DFT, which in a few left the potential's cell as it was.", "In our tests the cohesive energies of 22 transition metals missed by 0.4 eV per atom on average, and a compound carries its elements' errors in proportion.", "Without spin–orbit coupling, which lowers free atoms of Tl, Pb, Bi and Po, the cohesive energy is too high.", "The states at the Fermi level are averaged over about 0.1 eV.", "A label such as Rh1 counts that element's sites, in the structure's order.", "The formation energy is relative to hcp Mg, fcc Rh and rhombohedral Bi.", "Our list of phases has no other structure of this formula, so none was compared."], "structure": {"cell": {"a": 7.977, "c": 3.852}, "sites": [["Mg", "1a", 0, 0, 0], ["Rh", "3j", 0.5329, 0.4671, 0], ["Rh", "3k", 0.1934, 0.8066, 0.5], ["Bi", "1c", "1/3", "2/3", 0], ["Bi", "3k", 0.8128, 0.1872, 0.5]], "relaxed_in": "r²SCAN", "before_relaxation": {"source": "a guess, made by putting other elements into a known structure and scaling its cell", "space_group": "P-6m2", "cell": {"a": 7.938, "c": 3.943}, "sites": [["Mg", "1a", 0, 0, 0], ["Rh", "3j", 0.5346, 0.4654, 0], ["Rh", "3k", 0.1939, 0.8061, 0.5], ["Bi", "1c", "1/3", "2/3", 0], ["Bi", "3k", 0.8133, 0.1867, 0.5]]}}, "values": {"formation_energy_eV_per_atom": -0.056, "energy_above_hull_meV_per_atom": 191, "cohesive_energy_eV_per_atom": 4.01, "band_gap_eV": 0.0, "states_at_fermi_level_per_eV_per_atom": 0.56, "unenhanced_sommerfeld_coefficient_mJ_per_K2_per_mol_of_atoms": 1.33, "density_g_per_cm3": 11.56, "volume_Å3_per_atom": 19.3, "magnetic_order": "none", "formation_energy_with_spin_orbit_eV_per_atom": 0.004, "band_gap_with_spin_orbit_eV": 0.0, "states_at_fermi_level_with_spin_orbit_per_eV_per_atom": 0.54, "dimensions_of_bonding": 3, "is_polar": false, "nearest_neighbours_Å": {"Rh–Bi": 2.63, "Mg–Bi": 3.22}, "neighbours": {"Mg": "6 Bi at 3.22 Å and 6 Rh at 3.29 Å", "Rh1": "5 Bi (4 at 2.73 and 1 at 2.76 Å) and 6 Rh (4 at 3.12 and 2 at 3.20 Å)", "Rh2": "4 Bi (2 at 2.63 and 2 at 2.73 Å), 4 Rh at 3.12 Å and 2 Mg at 3.29 Å", "Bi1": "9 Rh (6 at 2.73 and 3 at 2.76 Å) [tricapped trigonal prism]", "Bi2": "6 Rh (2 at 2.63 and 4 at 2.73 Å) and 2 Mg at 3.22 Å"}, "shortest_distances_of_other_pairs_Å": {"Bi–Bi": 3.5, "Mg–Mg": 3.85}, "lowest_mixture_of_other_formulas": [{"formula": "RhBi", "space_group": "P6_3/mmc", "share_of_atoms": 0.677, "formation_energy_eV_per_atom": -0.192, "structure_is_from": "the Materials Project"}, {"formula": "Mg3Rh4Bi", "space_group": "Im-3m", "share_of_atoms": 0.202, "formation_energy_eV_per_atom": -0.487, "structure_is_from": "our own calculations"}, {"formula": "MgRh7", "space_group": "Fm-3m", "share_of_atoms": 0.121, "formation_energy_eV_per_atom": -0.15, "structure_is_from": "Alexandria"}], "energy_above_that_mixture_meV_per_atom": 191}, "notes_on_the_results": {"notes": ["No lower state came from starting with parallel or opposed spins."]}, "run_times": {"relaxation_and_ground_state": ["The learned potential PET-MAD, first guess at the structure, which DFT may not use (11 atoms): 9 s on 4 vCPUs (Intel Xeon).", "r²SCAN single point, 9 runs (11 atoms): from 12 s (225 k-points, light settings) to 28 s (225 k-points, spin-polarised, light settings) on 4 vCPUs (AMD EPYC), summing to 3.1 min.", "r²SCAN single point, 5 runs (spin-polarised, light settings): from 12 s (11 atoms, 225 k-points) to 29 s (22 atoms, 162 k-points) on 16 vCPUs (AMD EPYC), summing to 84 s.", "r²SCAN relaxation (11 atoms, 250 k-points, 5 steps): 12 s on 16 vCPUs (AMD EPYC).", "r²SCAN single point with band energies (11 atoms, 250 k-points, bands at 128 k-points): 16 s on 16 vCPUs (AMD EPYC).", "r²SCAN single point with density of states (11 atoms, 128 k-points, 1,024-point k-mesh for the density of states): 31 s on 4 vCPUs (AMD EPYC).", "r²SCAN+SOC single point with density of states (11 atoms, 128 k-points, 1,024-point k-mesh for the density of states): 38 s on 16 vCPUs (AMD EPYC).", "Together these used 55 vCPU-minutes."]}}